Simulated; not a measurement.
{"subject": "Segregation of Ag in place of Si to the Σ11 (113)[1-10] symmetric tilt boundary of CoSi2 (fluorite)", "series": ["Guests in place of Si at the Σ11 (113)[1-10] symmetric tilt boundary of CoSi2 (fluorite), in which the guest changes", "Ag in place of Si at the grain boundaries of CoSi2 (fluorite), in which the boundary changes"], "method": "Plane-wave PAW r²SCAN, at a cutoff of 510 eV, with no spin–orbit coupling, zero-point energy or entropy. The periodic cell has 180 sites and one guest for every 0.94 nm² of the boundary, 8.4 Å from its images. Its size is fixed, and its second boundary, whose atoms are held, is 12.1 Å away. The learned potential PET-MAD proposed forms at the boundary from 94 starts. r²SCAN relaxed 9 of those forms, mostly the likeliest to be lowest. The perfect crystal, in a cell of 96 sites, was searched likewise. Throughout, the perfect crystal included, the guest replaces one Si atom. It may prefer another sort of site, which isn't compared here. A guest beside a vacancy wasn't tried, and a large one may lie lower there. Relaxations ran to 0.015 eV/Å, looser than the program's default, on 4 k-points with a Gaussian smearing of 0.25 eV. Each energy is a single point on 25 k-points, at a smearing of 0.15 eV, with a search for lower electronic states, extrapolated to no smearing. In those the program solves a few k-points and interpolates to the rest, which isn't its default, and the search's trials take a coarser mesh. The other cells' meshes are about as dense. The other methods are such single points on r²SCAN's lowest structures, scaled to their own volume of CoSi2: PBEsol (390 eV, lengths × 0.9993) and RPBE (390 eV, lengths × 1.0144). Neighbours are an element's atoms up to 1.25 times as far as its nearest. A Bader charge is left out where the program warned that the basins are ill-defined. A segregation energy is a form's energy less that of the guest's lowest form in the perfect crystal, so a negative one means that the boundary binds it. Whether the guest would dissolve or precipitate isn't tested.", "known_errors": "In our tests on 6 cases in conducting compounds, twice the area moved the lowest segregation energy by 0.03 eV on average (3% of the mean size, and at most 0.05 eV), and the change in the work of separation by 0.02 eV on average (2% of the mean size, and at most 0.03 eV). Harder searches on other potentials found a form over 0.05 eV lower, in the bulk or at the boundary, in 1 of 20 random cases, and on the faces in 1 of 20. The wider cells were of NiAl, RuAl and TiN, the searches were in those, ZrN and TaN, and neither had a silicide or an antisite. ", "lab_check": "Too few measurements could be compared to pass or fail our segregation energies in conducting compounds. Against the only one, a loosely measured free energy in NiAl, r²SCAN bound the guest too strongly, by 438% of the measured size.", "clean_boundary": {"method": "r²SCAN", "crystal": "fluorite", "sigma": 11, "disorientation_deg": 50.48, "energy_J_m2": 1.024, "excess_volume_A": 0.06, "work_of_separation_J_m2": 3.26, "roomiest_hole_radius_A": 2.29, "roomiest_hole_radius_in_the_bulk_A": 2.3, "repeat_in_coincidence_cells": 2, "found_by": "A search of 2,272 trials on interatomic potentials, ranked by the learned PET-MAD, varied the grains' slide, the boundary's number of atoms and its repeat, at the crystal's composition. r²SCAN relaxed the lowest candidates, and this is the lowest of those that ended soundly, or the simplest that ties with it."}, "in_the_perfect_crystal": [{"form": "in place of Si", "r²SCAN": {"site_without_the_guest": {"neighbours": "4 Co at a mean 2.30 Å and 6 Si at a mean 2.66 Å", "Voronoi_volume_A3": 13.5}, "guest_to_neighbours_A": {"Co": [2.42, 2.42, 2.42, 2.42], "Si": [2.71, 2.71, 2.71, 2.71, 2.71, 2.71]}, "guest_Voronoi_volume_A3": 14.8, "largest_move_of_the_host_A": 0.12, "guest_Bader_charge_e": -0.13}}], "at_the_boundary": [{"form": "in place of Si, on the plane", "such_places_per_nm2": 2.13, "r²SCAN": {"site_without_the_guest": {"neighbours": "4 Co at a mean 2.33 Å and 6 Si at a mean 2.73 Å", "Voronoi_volume_A3": 14.7}, "guest_off_that_site_A": 0.37, "guest_to_neighbours_A": {"Si": [2.46, 2.66, 2.69, 2.78, 2.95, 2.99], "Co": [2.58, 2.6, 2.62, 2.7]}, "guest_Voronoi_volume_A3": 16.8, "largest_move_of_the_host_A": 0.41, "guest_Bader_charge_e": -0.15, "segregation_energy_eV": -1.53}}, {"form": "in place of Si, 1.5 Å from the plane", "such_places_per_nm2": 2.13, "r²SCAN": {"site_without_the_guest": {"neighbours": "4 Co at a mean 2.42 Å and 6 Si at a mean 2.67 Å", "Voronoi_volume_A3": 14.2}, "guest_to_neighbours_A": {"Si": [2.53, 2.54, 2.57, 2.63, 2.75, 3.09], "Co": [2.56, 2.62, 2.66, 2.74]}, "guest_Voronoi_volume_A3": 15.6, "largest_move_of_the_host_A": 0.28, "segregation_energy_eV": -1.51}}, {"form": "in place of Si, on the plane (the roomiest site)", "such_places_per_nm2": 2.13, "r²SCAN": {"site_without_the_guest": {"neighbours": "4 Co at a mean 2.33 Å and 6 Si at a mean 2.74 Å", "Voronoi_volume_A3": 14.8}, "guest_off_that_site_A": 0.41, "guest_to_neighbours_A": {"Si": [2.5, 2.65, 2.67, 2.73, 2.98, 3.04], "Co": [2.57, 2.58, 2.59, 2.7]}, "guest_Voronoi_volume_A3": 16.8, "largest_move_of_the_host_A": 0.32, "guest_Bader_charge_e": -0.13, "segregation_energy_eV": -1.5}}, {"form": "in place of Si, 1.4 Å from the plane", "such_places_per_nm2": 2.13, "r²SCAN": {"site_without_the_guest": {"neighbours": "4 Co at a mean 2.41 Å and 6 Si at a mean 2.69 Å", "Voronoi_volume_A3": 14.2}, "guest_to_neighbours_A": {"Co": [2.57, 2.61, 2.62, 2.8], "Si": [2.58, 2.6, 2.61, 2.64, 2.75, 3.18]}, "guest_Voronoi_volume_A3": 16.0, "largest_move_of_the_host_A": 0.31, "segregation_energy_eV": -1.42}}, {"form": "in place of Si, 1.5 Å from the plane", "such_places_per_nm2": 2.13, "r²SCAN": {"site_without_the_guest": {"neighbours": "4 Co at a mean 2.38 Å and 6 Si at a mean 2.69 Å", "Voronoi_volume_A3": 13.7}, "guest_to_neighbours_A": {"Co": [2.53, 2.59, 2.6, 2.75], "Si": [2.58, 2.58, 2.59, 2.62, 2.97, 3.06]}, "guest_Voronoi_volume_A3": 15.3, "largest_move_of_the_host_A": 0.33, "segregation_energy_eV": -1.17}}, {"form": "in place of Si, 1.6 Å from the plane", "such_places_per_nm2": 2.13, "r²SCAN": {"site_without_the_guest": {"neighbours": "5 Co at a mean 2.37 Å and 5 Si at a mean 2.63 Å", "Voronoi_volume_A3": 12.6}, "guest_to_neighbours_A": {"Si": [2.47, 2.51, 2.68, 2.8, 2.88, 2.95], "Co": [2.51, 2.54, 2.54, 2.59, 2.66]}, "guest_Voronoi_volume_A3": 14.1, "largest_move_of_the_host_A": 0.27, "guest_Bader_charge_e": -0.21, "segregation_energy_eV": -1.09}}, {"form": "in place of Si, 1.1 Å from the plane (the tightest site)", "such_places_per_nm2": 2.13, "r²SCAN": {"site_without_the_guest": {"neighbours": "4 Co at a mean 2.34 Å and 6 Si at a mean 2.54 Å", "Voronoi_volume_A3": 12.1}, "guest_to_neighbours_A": {"Si": [2.38, 2.43, 2.44, 2.68, 2.83, 2.89], "Co": [2.44, 2.46, 2.56, 2.7]}, "guest_Voronoi_volume_A3": 13.6, "largest_move_of_the_host_A": 0.26, "guest_Bader_charge_e": -0.4, "segregation_energy_eV": -0.82}}], "lowest_form": {"segregation_energy_eV": {"r²SCAN": -1.53, "PBEsol": -1.36, "RPBE": -1.34}, "agreement": "The methods agree on the sign. In r²SCAN, PBEsol and RPBE the boundary binds the guest. They span 0.19 eV, or 12% of the largest."}, "cohesion": {"method": "The cell is parted at the weakest cut that was found for the clean boundary (others may be as weak) by 13 Å of vacuum, with a dipole correction, and relaxed. The change in the work of separation is the guest's energy on the faces less that in its lowest form at the boundary (Rice and Wang's measure), so a positive one strengthens it and a negative one embrittles it. This is ideal brittle parting, with no plasticity, and it matters only as far as the guest gathers there. r²SCAN relaxed 8 of the potential's forms on the faces.", "lab_check": "Too few measurements could be compared to pass or fail our changes to cohesion in conducting compounds. r²SCAN had the right sign for 0 of 2 guests that mechanical tests find to strengthen NiAl's boundaries, or for 2 of 2 with the guest left where the cut finds it. No other compound was checked.", "doubts": ["Some of these results are doubtful; see the notes after them."], "with_the_guest_in_its_lowest_form_on_or_just_under_either_face": {"form": "0.1 Å beneath the outermost plane of a face that ends in Co and Si, with one Si site left empty 2.0 Å away", "r²SCAN": {"site_without_the_guest": {"neighbours": "2 Co at a mean 2.34 Å and 3 Si at a mean 2.51 Å"}, "guest_off_that_site_A": 2.04, "guest_to_neighbours_A": {"Si": [2.51, 2.61, 2.77, 3.02], "Co": [2.7, 2.93, 3.05]}, "largest_move_of_the_host_A": 0.33, "guest_Bader_charge_e": -0.02, "change_in_work_function_eV": -0.29, "segregation_energy_eV": -2.45}, "at_this_coverage": {"r²SCAN": {"J_m2": -0.16, "percent_of_the_clean_work": -4.8}}}, "with_the_guest_left_where_that_cut_finds_it": {"form": "in the outermost plane of a face that ends in Co and Si, with one Si site left empty on the other face", "r²SCAN": {"site_without_the_guest": {"neighbours": "3 Co at a mean 2.33 Å and 3 Si at a mean 2.64 Å"}, "guest_to_neighbours_A": {"Si": [2.62, 2.63, 2.65, 2.67], "Co": [2.86, 2.92]}, "largest_move_of_the_host_A": 0.19, "guest_Bader_charge_e": 0.02, "change_in_work_function_eV": -0.15, "segregation_energy_eV": -2.38}, "change_in_work_of_separation_eV_per_guest": {"r²SCAN": -0.85, "PBEsol": -0.63, "RPBE": -0.72}, "at_this_coverage": {"r²SCAN": {"J_m2": -0.15, "percent_of_the_clean_work": -4.5}}, "agreement": "The methods agree on the sign. In r²SCAN, PBEsol and RPBE it lowers the work of this parting, which isn't the easiest. They span 0.22 eV, or 26% of the largest."}, "notes_on_the_results": {"doubts": ["In r²SCAN, on the faces, the cell without the guest is magnetic, which may be an artefact.", "So its faces are metastable, and the value of a guest that disturbs them is unsure by up to about 0.6 eV."]}}, "structure": {"about": "The lowest form at the boundary, relaxed in r²SCAN, in Å, from the guest outwards. The boundary is normal to z.", "cell": [[9.397, 6.233, 0.0], [-5.638, 6.233, 0.0], [0.0, 0.0, 24.167]], "atoms": "Ag 0.00 0.00 0.00; Si -0.21 0.94 2.26; Co -0.29 2.55 -0.29; Co -0.23 -1.11 -2.34; Co -0.21 -1.52 2.13; Si 1.66 -1.63 -1.29; Si 1.67 -1.86 1.00; Co -2.13 0.69 -1.51; Si -0.13 1.26 -2.47; Si -2.05 -1.71 -1.25; Si -2.08 -1.88 1.03; Si 1.64 2.74 1.26; Si 3.64 -0.05 -0.10; Si 1.67 -0.60 3.19; Si -2.05 2.76 1.32; Si 1.67 2.89 -1.64; Si -0.21 -3.39 -1.64; Si -0.19 -3.61 1.08; Si -3.84 -0.07 -0.10; Si -2.08 -0.60 3.19; Si 1.66 -0.41 -3.50; Si -2.10 3.00 -1.75; Co 1.65 1.70 3.33; Si -2.10 -0.46 -3.56; Co 3.54 -1.10 1.92; Co -2.07 1.69 3.34; Si 3.53 1.18 2.15; Co 3.56 -0.94 -2.24; Co 3.61 2.35 -0.21; Co 1.65 1.89 -3.72; Si 3.46 1.34 -2.53; Co -2.17 -3.96 -0.20; Co -3.88 2.31 -0.24; Co -3.96 -1.11 1.93; Si -0.23 4.44 1.01; Co -3.95 -0.98 -2.22; Si -3.96 1.17 2.13; Co -2.10 1.87 -3.72; Si -0.21 4.55 -1.31; Si -0.21 -2.27 4.16; Si -0.22 -2.13 -4.33; Si -4.05 1.30 -2.55; Si -0.21 2.27 4.62; Si -3.98 -3.24 -1.72; Si -3.99 -3.44 1.34; Co -0.22 -4.39 3.24; Si -0.22 2.43 -4.96; Co 5.42 0.70 -1.45; Co 1.66 5.10 1.91; Co 1.69 -1.71 5.19; Si 1.67 0.61 5.44; Co -0.21 -4.36 -3.74; Si 3.55 -2.27 3.92; Si 1.66 3.96 3.91; Si -2.09 0.60 5.44; Co -2.12 -1.70 5.20; Si -2.11 -5.07 2.14; Si -2.01 -4.93 -2.54; Co 1.67 -1.54 -5.48; Si 3.55 -2.11 -4.27; Co 1.65 5.25 -2.23; Si -3.98 -2.25 3.93; Si 1.66 0.76 -5.78; Co -2.10 -1.57 -5.51; Si 1.66 4.12 -4.26; Si -5.85 -1.58 -1.26; Si -5.85 -1.78 0.98; Si -3.97 -2.12 -4.27; Si -2.10 0.75 -5.80; Si 3.53 2.31 4.60; Si 5.43 -0.55 3.17; Si -2.11 -3.96 4.62; Si -3.94 2.28 4.59; Si -0.21 -1.11 6.37; Si 1.68 -3.80 -4.98; Si 5.43 -0.44 -3.55; Si 3.55 2.43 -4.96; Co 5.41 1.73 3.34; Si -2.11 -3.81 -4.97; Si -5.85 -0.50 3.13; Co -0.21 1.18 6.64; Si -0.21 -0.98 -6.68; Si -5.85 -0.41 -3.48; Co 5.42 1.87 -3.70; Co -0.21 4.53 5.13; Co -0.21 1.33 -6.97; Si 7.19 -0.08 -0.11; Co -0.21 4.67 -5.50; Si 3.57 -1.12 6.32; Si -4.00 -1.11 6.32; Co 3.55 1.20 6.60; Si 3.55 -0.98 -6.67; Si 5.43 0.61 5.43; Co -3.98 1.20 6.60; Si -3.98 -0.98 -6.67; Si 1.68 -2.80 7.17; Si -0.22 3.43 7.13; Co 3.54 1.33 -6.95; Co -5.86 -1.65 5.10; Si 5.42 0.75 -5.79; Si -2.11 -2.81 7.16; Si -5.86 0.65 5.40; Si 1.66 -2.65 -7.49; Co -3.98 1.33 -6.96; Co -5.85 -1.55 -5.45; Si 1.68 1.75 7.83; Si -2.09 -2.66 -7.51; Si -5.86 0.75 -5.79; Si -2.10 1.74 7.83; Si 1.66 5.11 6.31; Si -0.21 3.57 -7.50; Si 1.67 1.89 -8.16; Co -2.09 -5.06 6.63; Si -0.21 0.04 8.63; Si -2.09 1.89 -8.17; Si 1.67 5.25 -6.67; Si 3.55 3.44 7.10; Co -0.21 -2.25 8.40; Co -2.10 -4.91 -6.97; Si -0.20 0.18 -8.94; Si 3.54 3.58 -7.47; Co -0.21 -2.10 -8.77; Si -0.21 -4.49 7.83; Si -0.22 -4.34 -8.17; Si 3.54 0.08 8.55; Co 3.55 -2.24 8.39; Co 1.67 3.98 8.38; Si -3.99 0.08 8.55; Co -3.99 -2.24 8.39; Si 3.53 0.18 -8.93; Co 3.54 -2.09 -8.74; Si 5.42 1.75 7.83; Si -3.99 0.18 -8.93; Co -3.98 -2.09 -8.74; Co 1.67 4.13 -8.76; Si 1.59 -1.66 9.58; Si -2.03 -1.68 9.56; Si 5.42 1.89 -8.17; Co 1.69 0.65 9.88; Co -2.12 0.60 9.87; Si 1.66 -1.51 -9.93; Si -2.09 -1.54 -9.93; Co 1.67 0.80 -10.18; Co -2.10 0.74 -10.16; Si -0.14 4.55 9.56; Si -0.22 1.22 10.83; Si -2.07 2.88 10.36; Si -0.23 -3.22 10.48; Si -0.21 4.69 -9.93; Si 1.65 3.02 10.48; Si -0.23 1.41 -11.11; Co 5.40 0.60 9.87; Si -0.22 -3.10 -10.83; Co 3.54 -1.08 10.64; Si 7.31 0.04 8.61; Si -2.08 3.08 -10.72; Si -5.94 -1.66 9.58; Si 1.65 3.13 -10.83; Co -3.98 -1.08 10.64; Si 3.54 1.38 10.83; Co -5.83 0.65 9.89; Co 5.41 0.74 -10.16; Si 7.31 0.18 -8.94; Si -3.95 -3.36 10.36; Si -3.97 1.38 10.83; Si -5.86 -1.51 -9.93; Si 3.56 1.47 -11.08; Co -5.85 0.80 -10.18; Si -3.96 1.47 -11.08; Si -3.96 -3.16 -10.72; Si -2.10 -5.02 10.83; Si 1.79 -0.28 11.99; Si -2.22 -0.31 11.99; Si -2.11 -4.82 -11.11; Co 1.73 -2.66 11.93; Co -2.17 -2.71 11.88; Co -0.29 3.52 11.88; Co 3.60 3.58 11.93; Si 5.30 -0.31 11.99; Si -5.72 -0.28 11.99"}, "run_times": ["relaxations with the learned potential PET-MAD, which propose the guest's sites, 3 runs (96 to 180 atoms): 67 to 934 s each on 16 vCPUs (AMD EPYC, Intel Xeon).", "r²SCAN relaxation, 13 runs (96 to 180 atoms): 70 to 496 s each on 8 vCPUs (AMD EPYC, Intel Xeon).", "r²SCAN single point, with a search for lower electronic states, in the DFT code, 2 runs (96 atoms): 477 to 515 s each on 8 vCPUs (AMD EPYC).", "PBEsol stresses of the perfect crystal, for its lattice, in the DFT code (3 atoms): 6 s on 16 vCPUs (AMD EPYC).", "PBEsol single point, with a search for lower electronic states, in the DFT code, 2 runs (96 atoms): 176 to 257 s each on 8 vCPUs (AMD EPYC).", "RPBE stresses of the perfect crystal, for its lattice, in the DFT code (3 atoms): 6 s on 16 vCPUs (AMD EPYC).", "RPBE single point, with a search for lower electronic states, in the DFT code, 2 runs (96 atoms): 163 to 280 s each on 8 vCPUs (AMD EPYC).", "r²SCAN single point, with a search for lower electronic states, in the DFT code, 10 runs (180 atoms): 55 to 125 s each on one H200.", "r²SCAN single point, with a search for lower electronic states, in the DFT code, 5 runs (180 atoms): 59 to 196 s each on one H100.", "PBEsol single point, with a search for lower electronic states, in the DFT code, 3 runs (180 atoms): 21 to 32 s each on one H200.", "RPBE single point, with a search for lower electronic states, in the DFT code, 3 runs (180 atoms): 23 to 49 s each on one H200.", "r²SCAN relaxation, 8 runs (180 atoms): 19 to 31 s each on one H100.", "r²SCAN relaxation, 3 runs (180 atoms): 842 to 1,059 s each on 16 vCPUs (AMD EPYC).", "r²SCAN relaxation, 3 runs (180 atoms): 16 to 58 s each on one H200.", "PBEsol single point, with a search for lower electronic states, in the DFT code, 2 runs (180 atoms): 35 to 49 s each on one H100.", "RPBE single point, with a search for lower electronic states, in the DFT code, 2 runs (180 atoms): 41 to 46 s each on one H100."]}